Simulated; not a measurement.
{"formula": "Cs2SnAs2S6", "space_group": "P-3m1", "property": "relaxed structure and formation energy", "method": {"name": "r²SCAN+rVV10", "program": "dft", "known_error": "On compounds with a large volume per atom in our tests, it missed measured formation enthalpies by 0.06 eV per atom and volumes by 1.7% on average. Its competing phases and elements may have used any of our builds. Put on one zero, their energies agreed within 0.13 meV per atom in nine of ten, but about one magnetic run in fifty ended in another state."}, "notes": ["The values with spin–orbit coupling rest on a further run, with no atom moved. All the others leave it out.", "The hull is built from a list of measured and predicted phases of these elements, in the same method. Most of those were relaxed by a learned potential and then loosely by DFT, which in a few left the potential's cell as it was.", "Our list of phases has no other structure of this formula, so none was compared."], "caution": "Some of these results are doubtful; see the notes after them.", "values": {"formation_energy_eV_per_atom": -0.773, "energy_above_hull_meV_per_atom": 0, "cohesive_energy_eV_per_atom": 3.46, "band_gap_eV": 0.61, "gap_is_direct": true, "least_direct_gap_eV": 0.61, "density_g_per_cm3": 3.89, "volume_Å3_per_atom": 28.19, "magnetic_order": "none", "formation_energy_with_spin_orbit_eV_per_atom": -0.771, "band_gap_with_spin_orbit_eV": 0.61, "least_direct_gap_with_spin_orbit_eV": 0.61, "dimensions_of_bonding": 3, "is_polar": false, "nearest_neighbours_Å": {"As–S": 2.25, "Sn–S": 2.58, "Cs–As": 3.6}, "neighbours": {"Cs": "1 As at 3.60 Å and 9 S (3 at 3.63 and 6 at 3.66 Å) [1 more As at 4.19 Å]", "Sn": "6 S at 2.58 Å [SnS₆ octahedron, angles 83 to 97°]", "As": "3 S at 2.25 Å and 1 Cs at 3.60 Å", "S": "1 As at 2.25 Å, 1 Sn at 2.58 Å (As–S–Sn 110°) and 3 Cs (1 at 3.63 and 2 at 3.66 Å)"}, "lowest_mixture_of_other_formulas": [{"formula": "CsAsS2", "space_group": "P2_1/c", "share_of_atoms": 0.727, "formation_energy_eV_per_atom": -0.822, "structure_is_by_analogy": true}, {"formula": "SnS2", "space_group": "P-3m1", "share_of_atoms": 0.273, "formation_energy_eV_per_atom": -0.521, "structure_is_from": "the Materials Project"}], "energy_above_that_mixture_meV_per_atom": -33}, "structure": {"cell": {"a": 6.781, "c": 7.789}, "sites": [["Cs", "2d", "1/3", "2/3", 0.3915], ["Sn", "1a", 0, 0, 0], ["As", "2d", "1/3", "2/3", 0.9299], ["S", "6i", 0.1676, 0.8324, 0.7856]], "relaxed_in": "r²SCAN+rVV10", "before_relaxation": {"source": "a calculated one, made by putting other elements into a structure from the Materials Project or the Crystallography Open Database and relaxing it with the learned potential PET-OMat", "space_group": "P-3", "cell": {"a": 6.888, "c": 8.055}, "sites": [["Cs", "2d", "1/3", "2/3", 0.3896], ["Sn", "1a", 0, 0, 0], ["As", "2d", "1/3", "2/3", 0.9327], ["S", "6g", 0.141, 0.3367, 0.7921]]}}, "notes_on_the_results": {"notes": ["DFT reaches this structure both by itself and after a learned potential has taken the relaxation's first steps. No distortion of lower symmetry was looked for, except any that an order of spins or orbitals brings, so the crystal may be unstable against one.", "With a gap as narrow as this crystal's, r²SCAN+rVV10 can put the wrong valley lowest, as it does in Ge.", "The crystal's relaxation began in space group P-3 with 11 atoms in the primitive cell, and ended within 0.03 Å of the higher symmetry of space group P-3m1.", "Through its 6 S, Sn shares corners with 6 As. Through its 3 S, As shares corners with 3 Sn. That count leaves out Cs.", "The formation energy is relative to bcc Cs, grey Sn, grey As and orthorhombic S₈.", "The relaxed crystal is itself among the listed phases, one from OQMD.", "No moments survive from a start with parallel spins.", "The band gap is direct, at Γ.", "At its size, the gap in r²SCAN+rVV10 is typically 20 to 40% too narrow, by our tests, and can be under half the real one."]}, "run_times": {"relaxation_and_ground_state": ["r²SCAN+rVV10 single point, 3 runs (11 atoms): from 7 s (36 k-points, spin-polarised) to 10 s (4×4×4 k-mesh) on 4 vCPUs (Intel Xeon), summing to 24 s.", "r²SCAN+rVV10 relaxation, 3 runs (11 atoms): from 13 s (150 k-points, 2 steps) to 30 s (72 k-points, 13 steps) on 4 vCPUs (Intel Xeon), summing to 67 s.", "r²SCAN+rVV10 single point with band energies, 2 runs (11 atoms, 81 k-points): 6 s (bands at 4 k-points) and 20 s (bands at 94 k-points) on 4 vCPUs.", "r²SCAN+rVV10+SOC single point with band energies (11 atoms, 4×4×4 k-mesh, bands at 8 k-points): 7 s on 16 vCPUs (AMD EPYC).", "Together these used 9.7 vCPU-minutes."]}}